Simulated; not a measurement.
{"formula": "Ga2Se3", "space_group": "Cc", "property": "elastic stiffness", "method": {"name": "r²SCAN, from the stresses under strains of about 1% with the atoms relaxed, at 0 K", "program": "our DFT code", "known_error": "In our tests of r²SCAN on semiconductors and insulators without moments, the bulk modulus was typically 6% from the measured one (167 crystals), and the shear modulus 4%, mostly too high (57)."}, "notes": ["The constants are the independent ones, in Voigt's notation, with x along a and y in the plane of a and b.", "The first three moduli are a polycrystal's, as Hill's means of Reuss's and Voigt's bounds, and they give the sound speeds and the Debye temperature. The hydrostatic bulk modulus is a single crystal's, in the limit of zero pressure. The minimum conductivity is Cahill's estimate of what vibrations alone would carry in the same solid fully disordered, at high temperature, and isn't the crystal's.", "An elastically stable crystal can still have unstable vibrations.", "The remaining notes are on the crystal's structure and ground state.", "The gap in r²SCAN is typically 20 to 30% too narrow, by our tests."], "caution": "The crystal's structure or ground state is in some doubt; see the notes after the results.", "values": {"bulk_modulus_GPa": 34.6, "shear_modulus_GPa": 23.2, "young_modulus_GPa": 56.9, "poisson_ratio": 0.23, "elastically_stable": true, "elastic_constants_GPa": {"C11": 68.8, "C12": 19.7, "C13": 15.2, "C22": 59.3, "C23": 13.0, "C33": 91.5, "C44": 21.7, "C55": 21.2, "C66": 25.4, "C15": 7.6, "C25": -8.4, "C35": -3.1, "C46": -8.4}, "density_g_per_cm3": 4.95, "hydrostatic_bulk_modulus_GPa": 34.2, "bulk_modulus_bounds_GPa": [34.2, 35.0], "shear_modulus_bounds_GPa": [21.3, 25.1], "universal_anisotropy_index": 0.92, "bulk_over_shear_modulus": 1.49, "young_moduli_along_x_y_z_GPa": [55.4, 47.7, 86.2], "linear_compressibilities_along_x_y_z_per_TPa": [8.88, 12.6, 7.76], "longitudinal_sound_speed_km_per_s": 3.64, "transverse_sound_speed_km_per_s": 2.16, "mean_sound_speed_km_per_s": 2.4, "debye_temperature_K": 243, "minimum_lattice_thermal_conductivity_W_per_m_K": 0.52}, "measured": ["Measured on Ga2Se3 (F-43m): Young's modulus 60.5 GPa (Berkovich nanoindentation).", "Measured: bulk modulus 51 GPa (powder, high-pressure X-ray diffraction)."], "structure": {"cell": {"a": 6.727, "b": 11.827, "c": 6.695, "beta": 108.64}, "sites": [["Ga", "4a", 0, 0.0852, 0], ["Ga", "4a", 0.0321, 0.2512, 0.5035], ["Se", "4a", 0.1341, 0.4146, 0.3634], ["Se", "4a", 0.145, 0.2566, 0.8899], ["Se", "4a", 0.1619, 0.0781, 0.3851]], "relaxed_in": "r²SCAN", "starting_structure": "a measured one from the Crystallography Open Database"}, "ground_state": {"method": "r²SCAN", "program": "our DFT code", "energy_above_hull_meV_per_atom": 0, "magnetic_order": "none"}, "notes_on_the_results": {"notes": ["The remaining notes are on the crystal's structure and ground state.", "Only estimates put some other structures of this formula higher, so one may still be lower. They rest partly on a stored DFT result in VASP's r²SCAN, shifted by a fit to the scale of our DFT code's r²SCAN, and partly on a structure that a learned potential relaxed, and DFT didn't."]}, "run_times": {"this_property": ["Our DFT code, r²SCAN relaxation in a fixed cell for the elastic constants, 9 runs (10 atoms, 80 k-points): from 14 s (3 steps) to 96 s (6 steps) on 16 vCPUs, summing to 6.7 min."]}}